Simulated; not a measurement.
{"formula": "Mg2NiCr3S8", "space_group": "R-3m", "property": "lattice thermal conductivity", "of": {"temperature_K": 300}, "method": {"name": "the phonons' Boltzmann equation with three-phonon, four-phonon and isotope scattering but none by electrons or spins, and wave-like tunnelling between branches, on forces from r²SCAN", "program": "The DFT code, phono3py 4.13 and FourPhonon 1.3, with our own scripts for the force constants", "known_error": "In our test on six metals, against the lattice's part in published calculations that have the electrons' scattering, three came within 15% and three were about 2 to 4 times too high, and four carbides and nitrides that we checked for their high values were 4 to 9 times too high."}, "notes": ["The crystal is taken as perfectly ordered, and any mixing of its elements on one kind of site, as in a solid solution, would usually lower the conductivity, and greatly if their masses differ widely.", "The conductivity is a mean over directions, for the perfect lattice as it is at 0 K, whether or not that survives to this temperature.", "The force constants were fitted to the forces in 84 randomly displaced supercells, without the long-range forces of Born charges, which need a gap.", "The forces are those of the ferrimagnetic state that was calculated, at 0 K. Heat that the spins carry is left out, and so is their scattering of phonons. That scattering would lower the lattice's part, above all where the spins are disordered.", "In r²SCAN the crystal has no gap, or one of under 0.1 eV. Heat that electrons carry, which is most of a good metal's, is left out, and so is their scattering of phonons. In our test, InAs, InSb and black phosphorus, whose calculated gaps are under 0.1 eV, came within 13% of their measured conductivities. Cu, TiC and θ-TaN came within 15% of the lattice's part in published calculations that have that scattering, but W was 4 times as high. Al was about 2 to 3.5 times as high as published even without it. TiN, HfN, TaC and NbC, which were checked for their high values, were 4 to 9 times as high as published lattice parts.", "The strongest bonds set the cubic forces' share, which says little of a loosely held atom.", "The carriers' medians are weighted by the heat that each mode carries, and that of the free path needn't be the product of the other two. These medians follow whichever modes still carry the heat, so more scattering can raise them.", "Branches are counted from the lowest at each wavevector.", "The phonons' mesh has 729 wavevectors, and a listed mode's share of the heat is that of all its equivalent wavevectors together. The modes nearest Γ also stand for the longer waves that the mesh misses, so their shares, and those of the lowest frequencies, depend on the mesh.", "Tunnelling between branches is in the conductivity, and is left out of the shares of the heat and of the medians.", "An element's sites are numbered in the order in which the structure lists them.", "The heat capacity and the diffusivity too are the vibrations' alone.", "The supercells' electrons are smeared by 0.2 eV, which weakens any anomaly that comes from the Fermi surface.", "Wavevectors q are in the reciprocal axes of the conventional cell.", "The remaining notes are on the crystal's structure and ground state.", "Without a U, r²SCAN can turn an insulating sulfide or selenide with moments into a metal, as r²SCAN did GaV₄S₈ in our tests, though most such metals had no gap in HSE06 either.", "r²SCAN can give a metal moments that are too large, or that the real one lacks, and can choose the wrong order."], "structure": {"cell": {"a": 7.156, "c": 17.491}, "sites": [["Mg", "6c", 0, 0, 0.3753], ["Ni", "3a", 0, 0, 0], ["Cr", "9d", 0.5, 0, 0.5], ["S", "6c", 0, 0, 0.2378], ["S", "18h", 0.1476, 0.8524, 0.0861]], "relaxed_in": "r²SCAN", "starting_structure": "a calculated one from the Materials Project"}, "values": {"conductivity_W_per_m_K": 6.1, "conductivity_by_axis_W_per_m_K": {"a": 6.8, "b": 6.8, "c": 4.6}, "isotopically_pure_conductivity_W_per_m_K": 6.1, "conductivity_in_100_nm_grains_W_per_m_K": 3.8, "conductivity_by_axis_within_one_100_nm_grain_W_per_m_K": {"a": 4.3, "b": 4.3, "c": 3.0}, "frequency_below_which_heat_is_carried_in_100_nm_grains_cm-1": {"50%": 76, "90%": 212}, "percent_of_heat_by_the_lowest_three_branches_in_100_nm_grains": 64, "lattice_thermal_diffusivity_mm2_per_s": 3.1, "isochoric_heat_capacity_MJ_per_m3_K": 1.97, "heat_carriers": {"median_free_path_nm": 53, "median_speed_km_per_s": 3.4, "median_lifetime_ps": 12, "percent_of_heat_capacity_that_carries_half_the_heat": 0.79}, "frequency_below_which_heat_is_carried_cm-1": {"50%": 60, "90%": 173}, "percent_of_heat_by_frequency_cm-1": {"0 to 25": 5, "25 to 50": 33, "50 to 75": 26, "75 to 100": 12, "100 to 125": 3, "125 to 150": 6, "150 to 175": 4, "175 to 200": 3, "200 to 225": 2, "225 to 250": 2, "over 250": 4}, "percent_of_heat_by_branch": {"1": 15, "2": 39, "3": 23, "4": 1, "5": 1, "6": 4, "7 to 42": 17}, "modes_that_carry_the_most_heat": [{"branch": 3, "at": "q = (1/9, 0, 0)", "equivalent_wavevectors": 6, "frequency_cm-1": 39, "speed_km_per_s": 6.5, "lifetime_ps": 60, "percent_of_heat": 9.9}, {"branch": 2, "at": "q = (1/9, 0, 0)", "equivalent_wavevectors": 6, "frequency_cm-1": 20, "speed_km_per_s": 3.5, "lifetime_ps": 83, "percent_of_heat": 4.0}, {"branch": 2, "at": "q = (1/9, 0, 1/3)", "equivalent_wavevectors": 6, "frequency_cm-1": 32, "speed_km_per_s": 3.8, "lifetime_ps": 70, "percent_of_heat": 3.7}, {"branch": 2, "at": "q = (1/9, 1/9, 0)", "equivalent_wavevectors": 6, "frequency_cm-1": 38, "speed_km_per_s": 3.6, "lifetime_ps": 78, "percent_of_heat": 3.2}, {"branch": 1, "at": "q = (0, 1/9, 1/3)", "equivalent_wavevectors": 6, "frequency_cm-1": 31, "speed_km_per_s": 3.9, "lifetime_ps": 49, "percent_of_heat": 2.8}, {"branch": 3, "at": "q = (1/9, 1/9, 0)", "equivalent_wavevectors": 6, "frequency_cm-1": 65, "speed_km_per_s": 5.9, "lifetime_ps": 23, "percent_of_heat": 2.5}, {"branch": 2, "at": "q = (2/9, 1/9, 0)", "equivalent_wavevectors": 12, "frequency_cm-1": 56, "speed_km_per_s": 3.6, "lifetime_ps": 36, "percent_of_heat": 2.4}, {"branch": 3, "at": "q = (0, 0, 1/3)", "equivalent_wavevectors": 2, "frequency_cm-1": 42, "speed_km_per_s": 6.5, "lifetime_ps": 35, "percent_of_heat": 2.3}], "heat_capacity_weighted_anharmonic_linewidth_percent_of_frequency": 1.4, "cubic_forces_at_classical_thermal_displacements_percent_of_harmonic": 17, "four_phonon_percent_of_heat_carrying_phonons_scattering": 8, "tunnelling_percent_of_conductivity": 6}, "ground_state": {"method": "r²SCAN", "program": "dft", "energy_above_hull_meV_per_atom": 51, "magnetic_order": "ferrimagnetic"}, "notes_on_the_results": {"notes": ["The conductivity would be 9% higher without four-phonon scattering, and 1% lower in the relaxation-time approximation.", "Our own correction for the longest sound waves, which phono3py's mesh samples poorly, gives 11% of the conductivity.", "The grains' walls are taken to scatter every phonon. The conductivity in grains includes 0.34 W/(m K) of tunnelling, which was calculated again with the walls' scattering added to the modes' widths. The values by axis within one grain include tunnelling.", "Tunnelling isn't calculated again for the mean values without four-phonon scattering and with one isotope of each element, but is held at 0.35 W/(m K).", "By the fitted force constants, the lowest optical mode at Γ is 104 cm⁻¹, with 89% of its kinetic energy on S (89% on S2) and 11% on Mg; and the lowest mode of the waves that double the cell, at q = (0, 0, 3/2), is 54 cm⁻¹, moving the atoms mostly perpendicular to c, with 52% of its kinetic energy on S (36% on S2 and 16% on S1) and 42% on Cr. A mode can be low because its atoms are heavy, so these shares needn't show which atom is held most loosely. But a separate calculation by frozen waves gave 67 cm⁻¹ for the lowest optical mode at Γ and 22 cm⁻¹ for the lowest mode of the waves that double the cell. So at least one of the two calculations is off there, and the conductivity may be too.", "A separate calculation of its harmonic spectrum, by frozen waves, found no imaginary mode at its own wavevectors."]}, "run_times": {"this_property": ["Drawing of randomly displaced supercells: 1 s on 4 vCPUs (AMD EPYC).", "r²SCAN single point, 90 runs (spin-polarised): from 22 s (42 atoms, 24 k-points) to 2.5 min (70 atoms, 24 k-points) on 16 vCPUs (AMD EPYC), summing to 92 min.", "phono3py and FourPhonon, phonon Boltzmann transport with three-phonon scattering and randomly sampled four-phonon processes, after a fit of force constants to given forces (14 atoms, 729 three-phonon q-points): 7.6 min on 16 vCPUs (AMD EPYC).", "Together these used 27 vCPU-hours."]}}